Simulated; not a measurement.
{"formula": "MgBeSn2P4", "space_group": "I-4", "property": "point defect", "of": {"defect": "Be vacancy"}, "method": {"name": "HSE06 supercell at one k-point, with the atoms held where r²SCAN left them after a search in PBEsol, and corrected for its size", "program": "VASP 6.6.1, with our DFT code for the band gap and the permittivities, and pydefect 0.10.1 for the correction", "known_error": "This sort of defect wasn't checked systematically, but donors' levels deeper than 0.1 eV were 0.3 eV from measured ones on average, and anion vacancies' 0.5 eV."}, "notes": ["Charges from +4 to −2 were calculated, in a supercell of 48 atoms whose images lie 10.5 Å apart. There, at one mean-value k-point, away from Γ, VASP relaxed 42 defect structures with PBEsol, and then, with r²SCAN, the best at each charge that the defect held. A relaxation stops, often at its first step in the second functional, once it is predicted to gain under 4 meV more in the first or 8 meV in the second, and that gain is counted. One that runs out of steps may have up to 50 meV left. The size correction (after Kumagai and Oba) uses a static permittivity of 11.4 to 11.7 by axis.", "At a charge of 0 or above, the vacancy's holes can bond the anions around it in many ways. So further starting structures brought those anions together, or moved one towards the empty site. The most promising new structures, if any, were also relaxed in r²SCAN, and count where it finds them clearly lower. A still lower one isn't ruled out.", "The remaining notes are on the crystal's structure and ground state.", "The gap in r²SCAN is typically 20 to 30% too narrow, by our tests."], "caution": "Some of these results are doubtful; see the notes after them.", "structure": {"cell": {"a": 5.613, "c": 11.34}, "sites": [["Mg", "2a", 0, 0, 0], ["Be", "2c", 0, 0.5, 0.25], ["Sn", "2b", 0, 0, 0.5], ["Sn", "2d", 0, 0.5, 0.75], ["P", "8g", 0.2251, 0.2739, 0.1346]], "relaxed_in": "r²SCAN", "starting_structure": "a calculated one from the Open Quantum Materials Database"}, "values": {"host_band_gap_eV": 1.88, "stable_charges": [2, 1, 0, -2], "transition_levels": [{"charges": "+2/+1", "above_valence_band_eV": 0.45, "below_conduction_band_eV": 1.43}, {"charges": "+1/0", "above_valence_band_eV": 0.69, "below_conduction_band_eV": 1.18}, {"charges": "0/-2", "above_valence_band_eV": 1.08, "below_conduction_band_eV": 0.79}]}, "ground_state": {"method": "r²SCAN", "program": "our DFT code", "energy_above_hull_meV_per_atom": 30, "magnetic_order": "none"}, "notes_on_the_results": {"notes": ["VASP then ran HSE06 on seven of the defect's structures and on the perfect cell, with the atoms held. Those are the states that were stable in r²SCAN or might become so, and the hybrid hasn't tested any other charge. The valence-band top is the perfect cell's highest level, moved by r²SCAN's step from its k-point to the true top, and the gap of 1.9 eV is HSE06's by our DFT code. These values leave out spin–orbit coupling, which narrows the ground state's gap by 0.02 eV.", "As the Fermi level rises through the gap, the defect's charge goes from +2 to +1, then 0, then −2. (+2/+1) lies 0.45 eV above the valence-band top and 1.43 eV below the conduction-band bottom. (+1/0) lies 0.69 eV above the valence-band top and 1.18 eV below the conduction-band bottom. (0/−2) lies 1.08 eV above the valence-band top and 0.79 eV below the conduction-band bottom. It takes more than one electron at once (negative U), and there the charge −1 lies 0.36 eV higher.", "Counting from the valence-band top, the study from r²SCAN's energies, in the same gap, has (+2/+1) at 0.38 eV; (+1/0) at 0.67 eV; (0/−2) at 1.03 eV.", "At a charge of −2, its 4 nearest P (at first 2.22 Å away) move about 0.05 Å inwards. At a charge of 0, one P atom nearby moves 2.2 Å, into the empty site, and then has 3 P at 2.21 to 2.28 Å. At a charge of +1, with one unpaired electron and 49% of the atoms' spin on two Sn, one P atom nearby moves 2.2 Å, into the empty site, and then has 3 P at 2.22 to 2.26 Å. At a charge of +2, one P atom nearby moves 2.2 Å, into the empty site, and then has 3 P at 2.22 to 2.26 Å.", "At a charge of 0, +1 and +2 it has in effect become P on Be's site beside a vacancy of P. No barrier to that change was calculated, so a plain vacancy may persist, with other levels. Only the nearest neighbours are listed, so longer bonds may be left out.", "The charge +1 is stable by only 0.12 eV, which is within this method's error, so it may not be stable at all."]}, "run_times": {"this_property": ["Our DFT code, r²SCAN single point (8 atoms, 4×4×4 k-mesh): 4 s on 4 vCPUs (AMD EPYC).", "Our DFT code, HSE06 single point with band energies (8 atoms, 75 k-points, bands at 3 k-points): 85 s on 16 vCPUs (Intel Xeon).", "Our DFT code, r²SCAN single point with band energies (8 atoms, 5×5×5 k-mesh, bands at 4 k-points): 6 s on 4 vCPUs (Intel Xeon 6975P-C).", "Our DFT code, r²SCAN DFPT Γ-point phonons, permittivity and Born charges with their ground state (8 atoms, 75 k-points, further k-points of its own for the field's response): 62 s on 4 vCPUs (Intel Xeon Platinum 8488C).", "pydefect, finite-size charge corrections, 50 runs: 2 to 4 s each on 4 vCPUs, summing to 2.0 min.", "Its runs, timed or not, include those on the perfect crystal, and the semilocal search for the defect's structures."]}}